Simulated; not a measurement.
{"formula": "Ce2S5", "space_group": "P4_2/nmc", "property": "band gap", "method": {"name": "HSE06, without phonons or spin–orbit coupling", "program": "dft", "known_error": "In our tests HSE06 left no gap in two magnets that are measured to have one of about 1 eV or more."}, "notes": ["The calculation keeps the crystal's symmetry, so it could miss a gap that needs orbitals or charges to order, or atoms to pair.", "The remaining notes are on the crystal's structure and ground state.", "r²SCAN leaves the 4f electron of trivalent Ce at the Fermi level, which can make an insulator a metal. A partly filled 4f shell has several states in r²SCAN, and a calculation can end in one that is up to 0.1 eV per atom above the lowest."], "caution": "The crystal's structure or ground state is in some doubt; see the notes after the results.", "values": {"band_gap_eV": 0.0, "sizes_of_the_largest_moments_within_atomic_spheres_μB": {"Ce": 0.83}}, "structure": {"origin_choice": 2, "cell": {"a": 5.238, "c": 10.506}, "sites": [["Ce", "4d", 0.25, 0.25, 0.1504], ["S", "2a", 0.75, 0.25, 0.75], ["S", "8g", 0.25, 0.5224, 0.897]], "relaxed_in": "r²SCAN", "starting_structure": "a guess, made by putting other elements into another crystal's structure, and relaxing or resizing it with learned potentials"}, "ground_state": {"method": "r²SCAN", "program": "dft", "energy_above_hull_meV_per_atom": 43, "band_gap_eV": 0.0, "magnetic_order": "antiferromagnetic", "kind_of_order_is_decided_in_this_method": false}, "notes_on_the_results": {"notes": ["The remaining notes are on the crystal's structure and ground state.", "The magnetic order is undecided, since the lowest states are too close to rank with confidence. Only some starts reach its moments, and DFT often gives such a metal moments that the real one lacks, so this one's may not be real."]}, "run_times": {"this_property": ["HSE06 single point with band energies (14 atoms, 75 k-points, bands at 4 k-points, spin-polarised): 13 min on 16 vCPUs (AMD EPYC).", "PBEsol+U single point, with its SCF unconverged (14 atoms, 8 k-points, spin-polarised): 56 s on 4 vCPUs (Intel Xeon).", "PBEsol+U single point, 2 runs (14 atoms, 8 k-points, spin-polarised): 32 to 38 s each on 4 vCPUs (Intel Xeon).", "PBEsol+U search for the lowest filling of the orbitals (14 atoms, 8 k-points, spin-polarised, light settings): 8.3 min on 4 vCPUs (Intel Xeon).", "HSE06 single point with band energies, with its SCF unconverged, 2 runs (14 atoms, 75 k-points, bands at 4 k-points, spin-polarised): 2.4 to 5.5 min each on 32 vCPUs (Intel Xeon).", "Together these used 8.5 vCPU-hours."]}}